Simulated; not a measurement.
{"title": "Ligand exchange on a hydrogen-ended face, on Ge(100)-(2×1), with one H on each dimer atom: SiMe₃(NMe₂) binds at Ge–H and loses NMe₂ as HNMe₂", "sort": "ligand exchange on a hydrogen-ended face", "process": "Steps of this sort occur in an inhibitor's adsorption for area-selective deposition. These molecules and this surface are one of many combinations that were calculated for comparison, and need not be a working process.", "equation": "Ge–H* + SiMe₃(NMe₂) → Ge–SiMe₃* + HNMe₂", "notation": "A star marks what is bound to the surface. Me is methyl and NMe₂ is dimethylamido.", "surface": "Ge(100)-(2×1), with one H on each dimer atom", "molecules": ["SiMe₃(NMe₂), (dimethylamino)trimethylsilane (DMATMS)", "HNMe₂, dimethylamine"], "series": [{"series": "on several surfaces: SiMe₃(NMe₂) binds at X–H and loses NMe₂ as HNMe₂", "what_changes": "the surface", "here": "Ge(100)-(2×1), with one H on each dimer atom"}, {"series": "on Ge(100)-(2×1), with one H on each dimer atom: a precursor of Si binds at Ge–H and loses NMe₂ as HNMe₂", "what_changes": "the rest of the precursor", "here": "SiMe₃(NMe₂)"}], "method": {"slab": "The slab was cut from the bulk crystal, with 7 atomic layers and an H-capped back. The lowest 2 layers and their H are held. The cell has r²SCAN+rVV10's own lattice constants. For this record DFT relaxed all but the 32 held atoms of the slab's 80 (Ge₅₆H₂₄), in a periodic cell of 11.31 by 11.31 Å at 90° (1.28 nm²) that is 27.5 Å high.", "dft": "Plane-wave PAW DFT in our DFT code, with a cutoff of 510 eV (around which the plane waves fade out), a 2×2 mesh of k-points shifted from Γ by 0.5 and 0.5 of a step, Gaussian smearing of 0.01 eV and a dipole correction. Each gas is one molecule in a box, at the same cutoff. Structures were converged on r²SCAN+rVV10's own forces, to 0.03 eV/Å unless a doubt says otherwise, by our optimiser, in which a learned potential only chooses the next point. Each energy is then a single point with a search for lower electronic states, magnetic ones included. The values in HSE06-D3(BJ), rev-vdW-DF2, RPBE and ωB97M-V are such single points on r²SCAN+rVV10's structures, and not those methods' own minima or saddles. RPBE has no dispersion term, so can put a state that dispersion binds, as it does a large adsorbed molecule, far too high. The values on a finer k-mesh are single points on the same structures. VASP 6.6.1 repeated r²SCAN+rVV10's single points, with its own PAW datasets and a cutoff of 600 eV.", "search": "Paths were searched with the potential PET-MAD (PET-MAD-S 1.6, learned from r²SCAN without spin), with D3(BJ) added. From 1 choice of reacting atoms it relaxed 201 poses with the bonds half made, tried to climb from 17 of them to saddles, and drove the bonds from 52 other starts, and found 4 paths, repeats included. A second learned potential made 76 further searches for saddles and relaxed 200 poses of the adsorbed gas. 3 of the lowest paths were then tried in DFT. The record gives one that runs downhill from the gas if there is one, and otherwise the lowest, preferring those without side reactions. Each saddle has a negative curvature in DFT, and was followed down on both sides. A lower path, or another reaction altogether, may exist. Any barrier between the gas and the path's start wasn't searched for in DFT.", "zero_point_terms": "They are harmonic, from the vibrations of 12 atoms at and around the reacting bonds, with all the others held. Each is for r²SCAN+rVV10's own states, and needn't suit a method whose value is between others. None is given for a value whose free molecule isn't wholly among those atoms. ", "warnings": "The optimiser's points go through the program's interface for dynamics, which can warn of a trajectory's energy whenever the search jumps to an unrelated structure. A real change of electronic state at a given structure shows against its single point, and is then listed as a doubt."}, "known_errors": ["This sort of step hasn't been checked against measurements. Where 17 of our saddles' energies from the gas were set against experiments, mostly for small molecules on silicon and metals, r²SCAN+rVV10 was off by 0.38 eV on average (70% of their mean size), and too low in 16. On the same structures the error was 0.30 eV (55%) in rev-vdW-DF2, 0.28 eV (51%) in RPBE.", "In 97 random steps of this kind, searched with one potential, a second search with twice the tries found a path more than 0.1 eV lower, or one with no barrier, in 16, where barriers averaged 0.9 eV. Three slower ones hadn't ended, and neither search can find a mechanism that wasn't among its routes.", "On our structures, mostly of non-metals, VASP's single points repeated 133 of r²SCAN+rVV10's barriers to 0.008 eV on average (1% of their mean size), and 159 reaction energies to 0.012 eV (1%). A finer k-mesh moved such values by under 0.01 eV on average (under 1%), and by 0.17 eV at most.", "Energies are electronic ones, extrapolated to no smearing, with no zero-point, thermal or entropy terms and no spin–orbit coupling. They hold for this slab and coverage, and the slab's size wasn't varied for this case."], "reacting_bonds": {"site_and_mechanism": "at a GeH bonded to three Ge, with that group's own hydrogen", "bonds_to_form": ["H74–N95", "Si81–Ge50"], "bonds_to_break": ["Ge50–H74"], "bonds_free_to_break_or_stay": ["Si81–N95"]}, "outcome": "Two saddles were found on the path.", "values": [{"quantity": "barrier", "definition": "The energy of saddle 2 less that of the path's start. It's the path's largest rise from a minimum to a later saddle.", "eV": {"r²SCAN+rVV10": 0.82, "HSE06-D3(BJ)": 0.78, "rev-vdW-DF2": 0.73, "RPBE": 1.08, "ωB97M-V": 0.93, "r²SCAN+rVV10 on a finer k-mesh": 0.82, "r²SCAN+rVV10 in VASP": 0.83}, "agreement": "The slab's 4 methods with dispersion span 0.20 eV, or 24% of r²SCAN+rVV10's value.", "zero_point_term_to_add_eV": {"r²SCAN+rVV10": 0.12}}, {"quantity": "saddle's energy from the gas", "definition": "The energy of saddle 2 less that of the reactants apart. It's negative where the saddle lies below the gas's level.", "eV": {"r²SCAN+rVV10": 0.37, "HSE06-D3(BJ)": 0.19, "rev-vdW-DF2": 0.29, "RPBE": 1.4, "ωB97M-V": 0.42, "r²SCAN+rVV10 on a finer k-mesh": 0.37, "r²SCAN+rVV10 in VASP": 0.35}, "agreement": "The slab's 4 methods with dispersion agree on the sign, and span 0.23 eV, or 62% of r²SCAN+rVV10's value. RPBE, without dispersion, has the same sign as r²SCAN+rVV10."}, {"quantity": "reverse barrier", "definition": "The energy of saddle 2 less that of the path's end. It's the largest such rise on the way back from the path's end.", "eV": {"r²SCAN+rVV10": 0.77, "HSE06-D3(BJ)": 0.88, "rev-vdW-DF2": 0.71, "RPBE": 1.13, "ωB97M-V": 0.86, "r²SCAN+rVV10 on a finer k-mesh": 0.77, "r²SCAN+rVV10 in VASP": 0.78}, "agreement": "The slab's 4 methods with dispersion span 0.17 eV, or 22% of r²SCAN+rVV10's value.", "zero_point_term_to_add_eV": {"r²SCAN+rVV10": 0.0}}, {"quantity": "largest rise", "definition": "Each method's own largest rise from one state to a later one, between the reactants and the products, among the states that it calculated. In r²SCAN+rVV10 it's from the path's start to saddle 2.", "eV": {"r²SCAN+rVV10": 0.82, "HSE06-D3(BJ)": 0.78, "rev-vdW-DF2": 0.73, "RPBE": 1.4, "ωB97M-V": 0.93, "r²SCAN+rVV10 on a finer k-mesh": 0.82, "r²SCAN+rVV10 in VASP": 0.83}, "agreement": "The slab's 4 methods with dispersion span 0.20 eV, or 24% of r²SCAN+rVV10's value.", "zero_point_term_to_add_eV": {"r²SCAN+rVV10": 0.12}}, {"quantity": "adsorption energy", "definition": "The energy of the path's start less that of the reactants apart. It's negative where the gas binds, before it reacts. Only places near the reacting sites were searched.", "eV": {"r²SCAN+rVV10": -0.46, "HSE06-D3(BJ)": -0.59, "rev-vdW-DF2": -0.44, "RPBE": 0.32, "ωB97M-V": -0.52, "r²SCAN+rVV10 on a finer k-mesh": -0.46, "r²SCAN+rVV10 in VASP": -0.47}, "agreement": "The slab's 4 methods with dispersion agree on the sign, and span 0.15 eV, or 33% of r²SCAN+rVV10's value. RPBE, without dispersion, has the opposite sign to r²SCAN+rVV10."}, {"quantity": "reaction energy", "definition": "The energy of the products apart less that of the reactants apart. It's negative where the step releases energy. The surface after was relaxed from this path's end, and may not be in its lowest form.", "eV": {"r²SCAN+rVV10": -0.1, "HSE06-D3(BJ)": -0.34, "rev-vdW-DF2": -0.13, "RPBE": 0.15, "ωB97M-V": -0.1, "r²SCAN+rVV10 on a finer k-mesh": -0.09, "r²SCAN+rVV10 in VASP": -0.11}, "agreement": "The slab's 4 methods with dispersion agree on the sign, and span 0.24 eV. RPBE, without dispersion, has the opposite sign to r²SCAN+rVV10."}, {"quantity": "reaction energy before anything leaves", "definition": "The energy of the path's end less that of the reactants apart.", "eV": {"r²SCAN+rVV10": -0.41, "HSE06-D3(BJ)": -0.69, "rev-vdW-DF2": -0.42, "RPBE": 0.27, "ωB97M-V": -0.44, "r²SCAN+rVV10 on a finer k-mesh": -0.41, "r²SCAN+rVV10 in VASP": -0.43}, "agreement": "The slab's 4 methods with dispersion agree on the sign, and span 0.28 eV, or 68% of r²SCAN+rVV10's value. RPBE, without dispersion, has the opposite sign to r²SCAN+rVV10."}, {"quantity": "desorption energy of what leaves", "definition": "The energy of the products apart less that of the path's end. It includes the surface's relaxation afterwards, and no barrier to it was searched for.", "eV": {"r²SCAN+rVV10": 0.31, "HSE06-D3(BJ)": 0.35, "rev-vdW-DF2": 0.29, "RPBE": -0.12, "ωB97M-V": 0.35, "r²SCAN+rVV10 on a finer k-mesh": 0.31, "r²SCAN+rVV10 in VASP": 0.32}, "agreement": "The slab's 4 methods with dispersion agree on the sign, and span 0.06 eV, or 19% of r²SCAN+rVV10's value. RPBE, without dispersion, has the opposite sign to r²SCAN+rVV10."}], "notes": ["A separate search over sites and conformers found no product of this equation alone that lies more than 0.05 eV below this path's.", "No rate is given, since the barrier or the vibrations that were calculated don't support one."], "states": {"about": "All of these are r²SCAN+rVV10's, unless a key names another method. An atom's number is its place in the cell, and a bonded neighbour is any atom within about 1.3 times the sum of the covalent radii, which at a saddle can be a mere contact. Energies count from the surface before the step, with any arriving gas far away. An imaginary wavenumber is from DFT's curvature along a direction that the optimiser's model gave, so its size is a lower limit. Stiff vibrations are the harmonic ones above 1300 cm⁻¹, of the atoms around the reacting bonds alone. Bader's charges are left out where their basins were doubtful, and on a slab with covalent bonds between like atoms, where their signs can mislead. Löwdin's are on another scale, and are too positive by the electrons that their orbitals miss, as their mean shows. A slab's gap and edges are those of the whole thin slab at its k-points, surface states and underside included, so they aren't the material's own. Those points omit Γ, so they can overstate even the slab's gap, and serve only to compare states. Where a molecule has no bound empty level, its LUMO is a state of its box. The dipole is the whole cell's, and is positive where its positive end is on top.", "in_order": [{"state": "the surface before the step", "is": "a minimum", "lengths_Å": {"Ge50–H74": 1.54}, "stiff_vibrations_per_cm": [2052], "bonded_neighbours_Å": {"Ge50": "H74 1.54, Ge42 2.45, Ge47 2.45, Ge53 2.50", "H74": "Ge50 1.54"}, "loewdin_charges_e": {"Ge50": 0.1, "H74": -0.02, "mean of all atoms": 0.03}, "gap_eV": {"r²SCAN+rVV10": 1.39, "HSE06-D3(BJ)": 1.79}, "band_edges_from_the_vacuum_eV": {"r²SCAN+rVV10": {"highest_filled": -4.93, "lowest_empty": -3.54}, "HSE06-D3(BJ)": {"highest_filled": -5.11, "lowest_empty": -3.32}}, "dipole_e_Å": -0.01}, {"state": "the arriving gas", "is": "a molecule of SiC₅H₁₅N", "lengths_Å": {"Si81–N95": 1.73}, "bonded_neighbours_Å": {"Si81": "N95 1.73, C86 1.87, C82 1.87, C90 1.88", "N95": "C96 1.45, C94 1.45, Si81 1.73"}, "loewdin_charges_e": {"Si81": 1.33, "N95": -0.48, "mean of all atoms": 0.03}, "homo_lumo_gap_eV": {"r²SCAN+rVV10": 4.76, "HSE06-D3(BJ)": 5.12}}, {"state": "the path's start", "is": "a minimum", "energy_eV": -0.46, "lengths_Å": {"H74–N95": 2.23, "Si81–Ge50": 4.4, "Ge50–H74": 1.54, "Si81–N95": 1.73}, "stiff_vibrations_per_cm": [2010], "bonded_neighbours_Å": {"Ge50": "H74 1.54, Ge42 2.44, Ge47 2.44, Ge53 2.49", "H74": "Ge50 1.54", "Si81": "N95 1.73, C86 1.87, C82 1.87, C90 1.87", "N95": "C96 1.45, C94 1.45, Si81 1.73"}, "loewdin_charges_e": {"Ge50": 0.07, "H74": -0.01, "Si81": 1.31, "N95": -0.46, "mean of all atoms": 0.03}, "gap_eV": {"r²SCAN+rVV10": 1.39, "HSE06-D3(BJ)": 1.78}, "dipole_e_Å": 0.16}, {"state": "saddle 1", "is": "a saddle", "energy_eV": -0.22, "lengths_Å": {"H74–N95": 1.35, "Si81–Ge50": 4.14, "Ge50–H74": 1.8, "Si81–N95": 1.8}, "angles_deg": {"Ge50–H74–N95": 169, "Si81–N95–H74": 105, "H74–Ge50–Si81": 19, "N95–Si81–Ge50": 45}, "imaginary_wavenumber_per_cm": 737, "bonded_neighbours_Å": {"Ge50": "H74 1.80, Ge42 2.46, Ge47 2.46, Ge53 2.52", "H74": "N95 1.35, Ge50 1.80", "Si81": "N95 1.80, C82 1.86, C86 1.86, C90 1.87", "N95": "H74 1.35, C96 1.47, C94 1.47, Si81 1.80"}, "loewdin_charges_e": {"Ge50": -0.16, "H74": 0.13, "Si81": 1.31, "N95": -0.36, "mean of all atoms": 0.03}, "gap_eV": {"r²SCAN+rVV10": 1.37, "HSE06-D3(BJ)": 1.76}, "dipole_e_Å": 0.92}, {"state": "intermediate 1", "is": "a minimum", "energy_eV": -0.26, "lengths_Å": {"H74–N95": 1.13, "Si81–Ge50": 4.1, "Ge50–H74": 2.03, "Si81–N95": 1.84}}, {"state": "saddle 2", "is": "a saddle", "energy_eV": 0.37, "lengths_Å": {"H74–N95": 1.02, "Si81–Ge50": 2.81, "Ge50–H74": 2.45, "Si81–N95": 2.09}, "angles_deg": {"Ge50–H74–N95": 120, "Si81–N95–H74": 102, "H74–Ge50–Si81": 57, "N95–Si81–Ge50": 77}, "imaginary_wavenumber_per_cm": 64, "stiff_vibrations_per_cm": [1433, 3346], "bonded_neighbours_Å": {"Ge50": "Ge47 2.47, Ge42 2.49, Ge53 2.55, Si81 2.81", "H74": "N95 1.02", "Si81": "C86 1.87, C82 1.90, C90 1.91, N95 2.09, Ge50 2.81", "N95": "H74 1.02, C94 1.48, C96 1.48, Si81 2.09"}, "loewdin_charges_e": {"Ge50": -0.19, "H74": 0.32, "Si81": 1.11, "N95": -0.28, "mean of all atoms": 0.03}, "gap_eV": {"r²SCAN+rVV10": 1.35, "HSE06-D3(BJ)": 1.74}, "dipole_e_Å": 0.8}, {"state": "the path's end", "is": "a minimum", "energy_eV": -0.41, "lengths_Å": {"H74–N95": 1.01, "Si81–Ge50": 2.4, "Ge50–H74": 4.16, "Si81–N95": 4.11}, "stiff_vibrations_per_cm": [1472, 3486], "bonded_neighbours_Å": {"Ge50": "Si81 2.40, Ge47 2.46, Ge42 2.46, Ge53 2.51", "H74": "N95 1.01", "Si81": "C86 1.87, C90 1.87, C82 1.87, Ge50 2.40", "N95": "H74 1.01, C94 1.45, C96 1.45"}, "loewdin_charges_e": {"Ge50": -0.06, "H74": 0.29, "Si81": 1.02, "N95": -0.39, "mean of all atoms": 0.03}, "gap_eV": {"r²SCAN+rVV10": 1.38, "HSE06-D3(BJ)": 1.77}, "dipole_e_Å": 0.23}, {"state": "the surface after the step", "is": "a minimum", "lengths_Å": {"Si81–Ge50": 2.4}, "bonded_neighbours_Å": {"Ge50": "Si81 2.40, Ge47 2.46, Ge42 2.46, Ge53 2.51", "Si81": "C86 1.87, C82 1.87, C90 1.87, Ge50 2.40"}, "loewdin_charges_e": {"Ge50": -0.07, "Si81": 1.01, "mean of all atoms": 0.03}, "gap_eV": {"r²SCAN+rVV10": 1.38, "HSE06-D3(BJ)": 1.77}, "band_edges_from_the_vacuum_eV": {"r²SCAN+rVV10": {"highest_filled": -4.59, "lowest_empty": -3.22}, "HSE06-D3(BJ)": {"highest_filled": -4.78, "lowest_empty": -3.01}}, "dipole_e_Å": 0.23}, {"state": "the leaving gas", "is": "a molecule of C₂H₇N", "lengths_Å": {"H74–N95": 1.01}, "stiff_vibrations_per_cm": [1477, 3515], "bonded_neighbours_Å": {"H74": "N95 1.01", "N95": "H74 1.01, C94 1.45, C96 1.45"}, "loewdin_charges_e": {"H74": 0.31, "N95": -0.41, "mean of all atoms": 0.04}, "homo_lumo_gap_eV": {"r²SCAN+rVV10": 5.14, "HSE06-D3(BJ)": 5.59}}]}, "structures": {"about": "Positions in Å of the reacting groups and the atoms that hold them, with the vacuum along +z. The slab is periodic in its plane, so two bonded atoms may be printed a cell apart. The minima and saddles are r²SCAN+rVV10's.", "the path's start": "Ge42 7.16 6.99 14.00; Ge47 9.98 9.81 14.00; Ge50 9.02 7.95 15.26; Ge53 10.78 6.19 15.24; H74 8.65 8.32 16.71; Si81 7.49 9.57 19.05; C82 8.11 11.10 18.16; H83 8.35 10.89 17.11; H84 7.34 11.87 18.17; H85 9.00 11.52 18.62; C86 5.93 8.93 18.25; H87 5.16 9.70 18.26; H88 5.52 8.06 18.78; H89 6.09 8.63 17.21; C90 7.11 10.04 20.83; H91 6.75 9.17 21.39; H92 6.35 10.82 20.89; H93 8.01 10.41 21.33; C94 10.13 8.62 19.00; N95 8.71 8.34 18.94; C96 8.43 6.93 19.04; H97 10.32 9.69 18.94; H98 10.66 8.14 18.17; H99 10.57 8.25 19.94; H100 7.36 6.74 18.99; H101 8.81 6.50 19.98; H102 8.90 6.37 18.22", "saddle 1": "Ge42 7.20 7.02 14.02; Ge47 9.95 9.77 14.02; Ge50 8.97 8.00 15.43; Ge53 10.75 6.22 15.24; H74 8.69 8.28 17.18; Si81 7.44 9.59 18.93; C82 8.06 11.14 18.11; H83 8.24 10.99 17.05; H84 7.31 11.93 18.20; H85 8.98 11.51 18.56; C86 5.83 8.99 18.22; H87 5.08 9.77 18.29; H88 5.44 8.11 18.74; H89 5.93 8.73 17.16; C90 7.35 9.78 20.78; H91 7.06 8.85 21.27; H92 6.60 10.53 21.04; H93 8.30 10.11 21.20; C94 10.06 8.60 18.86; N95 8.66 8.31 18.53; C96 8.31 6.92 18.86; H97 10.32 9.61 18.53; H98 10.70 7.89 18.34; H99 10.24 8.51 19.94; H100 7.30 6.71 18.52; H101 8.38 6.74 19.93; H102 9.00 6.26 18.33", "saddle 2": "Ge42 7.22 7.03 14.02; Ge47 9.95 9.77 14.03; Ge50 8.95 8.05 15.49; Ge53 10.73 6.23 15.25; H74 8.77 6.58 17.45; Si81 7.81 8.85 17.93; C82 8.26 10.57 17.29; H83 7.98 10.71 16.25; H84 7.74 11.33 17.89; H85 9.33 10.76 17.37; C86 6.03 8.45 17.51; H87 5.43 9.30 17.84; H88 5.64 7.56 18.02; H89 5.85 8.32 16.44; C90 7.85 9.28 19.78; H91 7.60 8.49 20.49; H92 7.11 10.08 19.92; H93 8.81 9.71 20.08; C94 9.98 7.16 18.96; N95 8.64 6.98 18.38; C96 7.83 6.04 19.17; H97 10.56 7.83 18.33; H98 10.50 6.20 19.02; H99 9.88 7.58 19.96; H100 6.88 5.86 18.65; H101 7.64 6.45 20.15; H102 8.36 5.09 19.27", "the path's end": "Ge42 7.18 7.01 14.04; Ge47 9.97 9.79 14.00; Ge50 9.01 7.98 15.37; Ge53 10.77 6.21 15.27; H74 9.22 4.58 17.75; Si81 8.57 8.81 17.58; C82 8.36 10.67 17.42; H83 7.63 10.92 16.64; H84 7.99 11.09 18.36; H85 9.30 11.16 17.17; C86 7.02 8.03 18.26; H87 6.80 8.44 19.25; H88 7.15 6.95 18.36; H89 6.16 8.22 17.62; C90 10.05 8.42 18.66; H91 10.13 7.34 18.79; H92 9.93 8.88 19.64; H93 10.98 8.79 18.23; C94 10.30 4.60 19.47; N95 9.10 4.90 18.71; C96 7.93 4.25 19.27; H97 11.17 5.04 18.98; H98 10.49 3.52 19.60; H99 10.22 5.04 20.46; H100 7.06 4.43 18.63; H101 7.71 4.68 20.25; H102 8.04 3.16 19.40"}, "run_times": ["search for the step's paths with the learned potential PET-MAD and D3(BJ) (102 atoms): 3,273 s on 16 vCPUs (Intel Xeon).", "first guesses at the step's saddles with the learned potential PET-MAD and D3(BJ) (102 atoms): 275 s on 16 vCPUs (AMD EPYC).", "searches for saddles and their ends with a learned potential, and not DFT, 2 runs (102 atoms): 8 to 147 s each on one shared H100.", "relaxations with a learned potential, and not DFT, 2 runs (92 to 102 atoms): 22 to 26 s each on one shared H100.", "checks of the proposed structures with the learned potential PET-MAD and D3(BJ), 2 runs (102 atoms): 23 to 44 s each on 8 vCPUs (Intel Xeon).", "r²SCAN+rVV10 relaxation in our DFT code, with the learned potential PET-MAD choosing the steps, 9 runs (80 to 102 atoms): 43 to 137 s each on 16 vCPUs (AMD EPYC).", "r²SCAN+rVV10 single point in our DFT code, with a search for lower electronic states, 14 runs (80 to 102 atoms): 100 to 183 s each on 16 vCPUs (AMD EPYC, Intel Xeon).", "r²SCAN+rVV10 relaxation of a molecule in our DFT code, with the learned potential PET-MAD choosing the steps, 3 runs (10 to 22 atoms): 20 to 36 s each on 8 vCPUs (AMD EPYC).", "r²SCAN+rVV10 single point of a molecule in our DFT code, with a search for lower electronic states, 5 runs (10 to 22 atoms): 16 to 36 s each on 8 vCPUs (AMD EPYC).", "r²SCAN+rVV10 search for saddles and their ends in our DFT code, with the learned potential PET-MAD choosing the steps (102 atoms): 1,305 s on 16 vCPUs (AMD EPYC).", "search for the lowest product with the learned potential PET-MAD and D3(BJ) (102 atoms): 313 s on 16 vCPUs (AMD EPYC).", "rev-vdW-DF2 single point of a molecule in our DFT code, with a search for lower electronic states, 2 runs (10 to 22 atoms): 13 to 20 s each on 8 vCPUs (AMD EPYC).", "RPBE single point of a molecule in our DFT code, with a search for lower electronic states, 2 runs (10 to 22 atoms): 7 to 12 s each on 8 vCPUs (AMD EPYC).", "HSE06-D3(BJ) single point of a molecule in our DFT code, with a search for lower electronic states (22 atoms): 12 s on one H200.", "ωB97M-V single point of a molecule in our DFT code, with a search for lower electronic states (22 atoms): 13 s on one H200.", "HSE06-D3(BJ) single point of a molecule in our DFT code, with a search for lower electronic states (10 atoms): 24 s on 8 vCPUs (AMD EPYC).", "ωB97M-V single point of a molecule in our DFT code, with a search for lower electronic states (10 atoms): 43 s on 8 vCPUs (AMD EPYC).", "rev-vdW-DF2 single point in our DFT code, with a search for lower electronic states (80 atoms): 61 s on 16 vCPUs (AMD EPYC).", "RPBE single point in our DFT code, with a search for lower electronic states (80 atoms): 61 s on 16 vCPUs (AMD EPYC).", "HSE06-D3(BJ) single point in our DFT code, with a search for lower electronic states (80 atoms): 19 s on one H200.", "ωB97M-V single point in our DFT code, with a search for lower electronic states (80 atoms): 48 s on one H200.", "r²SCAN+rVV10 single point in our DFT code, with a search for lower electronic states (80 atoms): 143 s on 32 vCPUs (AMD EPYC).", "rev-vdW-DF2 single points on 5 structures in our DFT code, with a search for lower electronic states (102 atoms): 571 s on 16 vCPUs (Intel Xeon).", "RPBE single points on 5 structures in our DFT code, with a search for lower electronic states (102 atoms): 349 s on 16 vCPUs (AMD EPYC).", "HSE06-D3(BJ) single points on 5 structures in our DFT code, with a search for lower electronic states (102 atoms): 103 s on one H200.", "ωB97M-V single points on 5 structures in our DFT code, with a search for lower electronic states (102 atoms): 277 s on one H200.", "r²SCAN+rVV10 single points on 5 structures in our DFT code, with a search for lower electronic states (102 atoms): 1,301 s on 32 vCPUs (Intel Xeon).", "r²SCAN+rVV10 force constants by finite differences in our DFT code, 6 runs (80 to 102 atoms): 388 to 1,065 s each on 16 vCPUs (AMD EPYC).", "r²SCAN+rVV10 force constants by finite differences in our DFT code, 2 runs (10 to 22 atoms): 54 to 260 s each on 8 vCPUs (AMD EPYC)."]}